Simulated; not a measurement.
{"formula": "Mg6IrPt5", "space_group": "Cmmm", "property": "Mössbauer parameters", "of": {"nucleus": "193Ir"}, "method": {"name": "r²SCAN", "program": "dft", "known_error": "These runs use's own PAW data, which differ from the ground state's."}, "notes": ["Spin–orbit coupling is left out, which can move the gradients at and beside Ir and Pt. In our tests it moved some heavy elements' by next to nothing, and Bi's in Bi₂Se₃ by over half."], "structure": {"cell": {"a": 4.249, "b": 12.74, "c": 6.791}, "sites": [["Mg", "4k", 0, 0, 0.2472], ["Mg", "8n", 0, 0.3343, 0.2472], ["Ir", "2b", 0.5, 0, 0], ["Pt", "2c", 0.5, 0, 0.5], ["Pt", "4i", 0, 0.1665, 0], ["Pt", "4j", 0, 0.1677, 0.5]], "relaxed_in": "r²SCAN", "starting_structure": "a guess, made by putting other elements into another crystal's structure, and relaxing or resizing it with learned potentials"}, "values": {"sites": {"Ir": {"isomer_shift_mm_per_s": -0.32, "quadrupole_splitting_mm_per_s": 2.62, "Vzz_1e21_V_per_m2": 16.9, "asymmetry": 0.14, "Vzz_axis": "along c"}}}, "ground_state": {"method": "r²SCAN", "program": "dft", "energy_above_hull_meV_per_atom": 14, "magnetic_order": "none"}, "notes_on_the_results": {"notes": ["The parameters are for atoms at rest. Velocities are for the γ ray of 73 keV. The splitting has the sign of eQVzz, for the ground level's tabulated quadrupole moment Q of +751 mb (Stone, IAEA, INDC(NDS)-0833, 2021).", "By Löwdin's projections in the DFT code, Ir's d orbitals hold 8.66 electrons, and dxy + dx²−y² − (dxz + dyz)/2 − dz² is −0.07, with z along the axis of Vzz. These counts move charge from anions to cations, so they compare only between sites with like neighbours, and to about 0.03 electron. A positive imbalance makes Vzz more positive, but uneven p orbitals, which aren't counted, often outweigh it.", "The isomer shift is against Ir metal, from the density at the nucleus by a straight line that is fitted to the measured shifts of 7 sites. So few sites make the known error itself unsure, and five of them are complex ions, which we calculated in salts of our own choice."]}, "run_times": {"this_property": ["r²SCAN single point with electric field gradients (12 atoms, 1,050 k-points): 1.8 min on 4 vCPUs (Intel Xeon).", "r²SCAN single point with electric field gradients on a coarser k-mesh as a check (12 atoms, 480 k-points): 37 s on 4 vCPUs (Intel Xeon).", "r²SCAN single point (12 atoms, 480 k-points): 59 s on 4 vCPUs (Intel Xeon).", "Together these used 14 vCPU-minutes."]}}